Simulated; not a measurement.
{"film": "amorphous InGaZnO₄ (cooled at 3 K/ps)", "defect": "one added O", "series": "Added O atoms in amorphous InGaZnO₄ (cooled at 3 K/ps), from site to site", "method": "Plane-wave PAW DFT in our DFT code, at the one k-point (¼, ¼, ¼) and at the film's own fixed lattice. r²SCAN found the structures, with the middle of a smooth cutoff at 330 eV in the searches and then at 540 eV. HSE06, DD-PBE0 and HISS are single points at those structures, at 510 eV. DD-PBE0 has 1/ε∞ = 0.275 of exact exchange, by the film's calculated ε∞, and HISS is a double range-separated hybrid. An even number of electrons was relaxed without spin, and then tested for a lower magnetic state in r²SCAN, but in the hybrids only at a peroxide's saddles with a narrow gap. \"HSE06, relaxed\" is no single point, but has each structure converged again in HSE06. At each charge DFT relaxed starting structures about the site. Where a first round of those gave a form of the wanted sort, with an even number of electrons, a learned potential proposed more. The lowest form of that sort was taken, which needn't be the lowest in the cell. Where hops were searched, it then settled, step by step, into any lower minimum that it reaches with its charge kept, either over less than 0.2 eV or, if that minimum is no hop away, by a way no higher than its lowest hop. The film wasn't annealed about it. At −2 the added O is an oxide ion like the rest, and is taken to be the one that is left over when all O are matched to the perfect film's sites by the least movement. At 0 two O are bonded, as a peroxide. The first starts lay within about 3.5 Å of the chosen O, and were followed wherever they relaxed to. The charge −1, which has one hole within 4.2 Å of the added O, was searched from their forms. A single hole counts as trapped if two atoms have at least 0.45 of its spin in r²SCAN, by Hirshfeld's moments. r²SCAN tends to spread a hole, and to distort the film too little about it. It may find none where a hybrid would, and the hybrids' single points may bind one too weakly. That, or a missed form, would make the correlation energy U too low. So a hole was also relaxed in HSE06 directly, with the metals pushed back from one O near the defect, and the spin set there. It began from r²SCAN's lowest minimum, or from the form with no hole, and r²SCAN's starts may include its result. In \"HSE06, relaxed\", levels and comparisons between sites take the lower of the two forms, unless that hole went over 4.2 Å away. Where it's over 0.1 eV the lower, those comparisons leave out the other methods' values that involve this charge, as a film's means always do. They leave out those values in every method where HSE06's hole didn't stay at the defect, and r²SCAN's lies over 0.2 eV above one that spread or went elsewhere. A formation energy has the Fermi level at the same method's conduction edge, counts O from ½O₂ at rest, and has Kumagai and Oba's correction for a charge's images. A level (q/q′) is the Fermi level at which those charges' lowest forms tie. Unless they say otherwise, levels are counted from the same method's conduction edge in the perfect cell, with its atoms at rest, so a positive one is in the band. The valence edge is that cell's highest filled level, and a level under it means that the holes would rather be in the band. Two charges' forms may lie at different places, and what is calculated from both then includes the energy of that move. The edges are from a 2×2×2 mesh through Γ. Electrons that spread over more than a quarter of the atoms are the band's, and give no value. Atoms' charges and spins, lengths and harmonic wavenumbers are r²SCAN's, the last with all but the defect's own atoms held. A free energy adds the ideal gases, those atoms' modes and an O₂'s spin states, less the chosen O's three modes for each O of the film that those atoms include or replace, and no other change in the film's vibrations or edges. To see whether the glass itself had relaxed, each of r²SCAN's forms was undone and relaxed, which can miss a gain. A form one hop away wasn't, and may include one. It's the end of a hop that was recorded, and others may end lower. In, Ga and Zn count as bonded to O, F or N within 2.65, 2.35 and 2.5 Å, and to Cl within 0.35 more. Two anions are bonded within 2.1 Å, or 2.3 with Cl. A metal's count of O leaves out an added O₂. Its bond to O is broken or made if it passes that length by 0.15 Å on both sides. Coordinates are in Å from the middle of the defect's anions, or from the O that has most of a lone hole, as are a form's distances to the chosen site and to other forms. The film's change leaves out any atom that is added or taken out, with its bonds.", "film's_making": "The film is modelled by 8 cubic, periodic and stoichiometric cells of 168 atoms, with no surface and no hydrogen of their own. A learned potential cooled each from a melt, at 3 K/ps from 1,900 to 700 K, at no pressure. r²SCAN relaxed the cells to zero pressure, though a cube keeps a shear stress of about 1 GPa, and aged them: it put a vacancy (neutral, and +2) or a proton at each O, or a hydride beside each metal atom, relaxed, undid that and relaxed again, and kept any form that was over 0.04 eV lower with no O–O or metal–metal bond. A wider search can still find lower ones. A sputtered or ALD film isn't made so, and its structure may differ.", "known_errors": "At 30 sites of ten such defects in three compositions, r²SCAN's search was repeated with up to twice the starts and other random shakes. Of their 55 forms, 51 kept their energy within 0.05 eV. The other four differed by 0.3 to 0.5 eV (20 to 35% of r²SCAN's mean gap), two each way, so a search can miss a lower form. In cells four times as large, relaxed again in r²SCAN at the lower cutoff and with no new search, 55 formation energies moved by 0.13 eV, and 39 levels by 0.12 (root mean squares; both about 9% of that gap). Those of charged added O, of two holes and of two trapped electrons moved by up to 0.5. At the same structures, 16 r²SCAN levels differed in VASP by 0.04 eV, and 47 formation energies by 0.08 (root mean squares; 3 and 6% of that gap). From each method's conduction edge, 27 two-electron levels of added O, and of N, F or Cl in an O's place, lay on average 0.60 eV higher in r²SCAN than in the RPA with G₀W₀'s edge, and 0.42 higher in HSE06 (20 and 14% of G₀W₀'s gap). DD-PBE0's and HISS's differed from the RPA's by 2 and 4% of it (root mean squares).", "lab_check": "No energy or level of this defect in an amorphous film was compared with a measurement, so those and their trends with composition are unchecked. We found no sound measured energy of a peroxide of In, Ga or Zn. In crystals, the enthalpies of making Li₂O₂, SrO₂ and BaO₂ from their metals' oxides and O₂ were compared with measured ones, at 298 K and with r²SCAN's harmonic modes. HSE06's were too high by 0.29 eV for each added O (a root mean square; 49% of their size), which misses our bar of 0.2 eV, DD-PBE0's by 49%, HISS's by 41% and r²SCAN's by 27%. HSE06's changes between metals were off by 17% of the measured changes, within our bar of 50%. HSE06's gap of amorphous InGaZnO₄ is 21% under measured ones, and DD-PBE0's and HISS's are 8 to 9% over.", "cell": {"atoms": "In24 Ga24 Zn24 O96", "side_Å": 12.88, "film's_density_g/cm³": 5.88}, "site": "cell 5, site 112, an O that was chosen at random, apart from its cell's others", "cell's_gap_eV": {"r²SCAN": 1.35, "HSE06": 2.49, "DD-PBE0": 3.43, "HISS": 3.4, "HSE06, relaxed": 2.57}, "calculated_static_permittivity_in_the_correction": 12.8, "charges": [{"charge": "0", "starting_structures": "48", "it_is": "a peroxide ion", "bonds": ["O–O at 1.453 Å"], "its_anions": [{"atom": "O", "its_metals_(and_how_many_O_each_has)": "Ga at 2.04 Å (5 O), Zn at 2.13 Å (4 O), In at 2.27 Å (6 O)", "Bader_charge_e": -0.74}, {"atom": "O", "its_metals_(and_how_many_O_each_has)": "In at 2.16 Å (5 O), In at 2.20 Å (6 O)", "Bader_charge_e": -0.68}], "from_the_chosen_site_Å": 3.04, "film's_change": {"furthest_move": "Zn by 1.31 Å", "move_over_0.5_Å": "2 Zn, 2 O and 1 Ga", "bonds_broken": "1 Ga–O and 5 Zn–O", "bonds_made": "1 Ga–O and 3 Zn–O"}, "atoms_within_3.5_Å_xyz": "O 0.49 0.54 0.03; O -0.49 -0.54 -0.03; Zn 0.28 1.54 1.91; Ga 2.44 0.21 0.55; In -1.43 -0.74 -2.01; In 0.96 1.38 -2.02; In -0.27 -2.62 0.48; O 2.30 -1.56 1.05; Zn -2.46 1.61 0.59; O -1.10 1.35 -2.47; O 0.61 -0.64 -2.91; O -1.57 1.39 2.21; O 2.75 1.11 -1.01; O -2.99 0.45 -0.83; O 2.04 0.86 2.31; O -2.27 -2.31 -0.73; O -1.14 -2.21 2.29; Zn -1.89 -0.46 2.87", "its_own_atoms'_wavenumbers_cm⁻¹": [937, 484, 386, 354, 308, 255], "formation_energy_eV": {"r²SCAN": 0.49, "HSE06": 0.63, "DD-PBE0": 0.59, "HISS": 0.42, "HSE06, relaxed": 0.61}, "to_add_for_a_free_energy_eV": {"against": "0.2 bar of O₂"}}, {"charge": "−1", "starting_structures": "7", "its_anions": [{"atom": "O", "its_metals_(and_how_many_O_each_has)": "Zn at 1.98 Å (5 O), In at 2.15 Å (6 O), In at 2.20 Å (6 O), Ga at 2.29 Å (5 O)", "Bader_charge_e": -1.08, "spin": 0.37}], "atoms_with_at_least_0.1_of_the_hole's_spin": [{"atom": "O", "its_metals_(and_how_many_O_each_has)": "Zn at 1.97 Å (4 O), Zn at 1.98 Å (4 O), Zn at 2.13 Å (5 O), In at 2.22 Å (6 O)", "Bader_charge_e": -1.07, "spin": 0.38, "is_the_defect's_own_atom": false}, {"atom": "O", "its_metals_(and_how_many_O_each_has)": "Zn at 1.98 Å (5 O), In at 2.15 Å (6 O), In at 2.20 Å (6 O), Ga at 2.29 Å (5 O)", "Bader_charge_e": -1.08, "spin": 0.37, "from_the_first_Å": 2.2, "is_the_defect's_own_atom": true}], "from_the_chosen_site_Å": 3.78, "film's_change": {"furthest_move": "Zn by 1.02 Å", "move_over_0.5_Å": "2 Zn, 2 O and 1 In", "bonds_broken": "1 In–O and 3 Zn–O", "bonds_made": "2 In–O and 2 Zn–O"}, "atoms_within_3.5_Å_xyz": "O 0.00 0.00 0.00; Zn -1.76 -0.83 0.41; In 0.66 -0.56 -1.97; In -0.63 2.05 -0.47; O -0.06 1.50 1.60; Ga 1.22 -1.84 0.62; O -0.46 -2.51 0.00; O 2.24 -1.28 -0.83; Zn -0.11 -0.19 2.90; O -1.39 -0.64 -2.48; O -2.60 1.20 -0.65; O 0.38 1.69 -2.38; O -1.88 -0.59 2.27; O 1.50 -1.15 2.38; Zn 1.59 2.57 1.53", "formation_energy_eV": {"r²SCAN": 0.09, "HSE06": 0.47, "DD-PBE0": 0.08, "HISS": 0.12, "HSE06, relaxed": 0.43}, "of_which_the_images'_correction_in_r²SCAN_eV": 0.07, "the_hole_as_it_relaxed_in_HSE06_directly,_with_that_method's_lengths_and_spins": {"its_anions": [{"atom": "O", "its_metals_(and_how_many_O_each_has)": "Zn at 1.98 Å (4 O), In at 2.17 Å (6 O), In at 2.17 Å (6 O)", "spin": 0.43}], "atoms_with_at_least_0.1_of_the_hole's_spin": [{"atom": "O", "its_metals_(and_how_many_O_each_has)": "Zn at 1.98 Å (4 O), In at 2.17 Å (6 O), In at 2.17 Å (6 O)", "spin": 0.43, "is_the_defect's_own_atom": true}, {"atom": "O", "its_metals_(and_how_many_O_each_has)": "Zn at 1.97 Å (4 O), Zn at 2.00 Å (4 O), Zn at 2.11 Å (5 O), In at 2.23 Å (6 O)", "spin": 0.4, "from_the_first_Å": 2.12, "is_the_defect's_own_atom": false}], "from_the_chosen_site_Å": 3.82, "from_the_other_charges'_forms_Å": {"0": 2.1, "−2": 0.2}, "film's_change": {"furthest_move": "Zn by 1.02 Å", "move_over_0.5_Å": "2 Zn, 1 In and 2 O", "bonds_broken": "1 In–O and 3 Zn–O", "bonds_made": "2 In–O and 2 Zn–O"}, "formation_energy_eV": {"HSE06, relaxed": 0.43}}}, {"charge": "−2", "starting_structures": "39", "it_is": "an oxide ion", "its_anions": [{"atom": "O", "its_metals_(and_how_many_O_each_has)": "Zn at 2.00 Å (5 O), In at 2.09 Å (6 O), In at 2.22 Å (6 O), Zn at 2.22 Å (4 O), Ga at 2.29 Å (5 O)", "Bader_charge_e": -1.31}], "from_the_chosen_site_Å": 3.66, "film's_change": {"furthest_move": "Zn by 1.14 Å", "move_over_0.5_Å": "4 Zn, 3 O and 1 In", "bonds_broken": "1 In–O and 5 Zn–O", "bonds_made": "2 In–O and 2 Zn–O"}, "atoms_within_3.5_Å_xyz": "O 0.00 0.00 0.00; Zn -1.78 -0.82 0.39; In 0.59 -0.51 -1.94; In -0.63 2.09 -0.38; Zn 0.03 0.10 2.22; Ga 1.22 -1.85 0.56; O -0.18 1.90 1.67; O -0.50 -2.51 0.00; O 2.23 -1.31 -0.88; O 0.34 1.76 -2.32; O -1.81 -0.50 2.28; O 1.52 -1.08 2.30; O -1.49 -0.59 -2.50; O -2.62 1.27 -0.58", "its_own_atoms'_wavenumbers_cm⁻¹": [552, 443, 350], "highest_filled_Kohn–Sham_level,_where_it's_over_the_valence_edge_and_lies_at_the_defect,_from_the_conduction_edge_eV": {"r²SCAN": -0.91, "HSE06": -1.99, "DD-PBE0": -2.92, "HISS": -2.89, "HSE06, relaxed": -2.03}, "formation_energy_eV": {"r²SCAN": -0.76, "HSE06": -0.86, "DD-PBE0": -1.69, "HISS": -1.85, "HSE06, relaxed": -0.93}, "of_which_the_images'_correction_in_r²SCAN_eV": 0.3, "to_add_for_a_free_energy_eV": {"against": "0.2 bar of O₂"}}], "between_the_charges'_forms_in_r²SCAN_Å": {"0 and −1": 2.0, "0 and −2": 1.9, "−1 and −2": 0.1}, "levels_from_the_conduction_edge_eV": {"(0/−2)": {"r²SCAN": -0.63, "HSE06": -0.74, "DD-PBE0": -1.14, "HISS": -1.14, "HSE06, relaxed": -0.77}, "(0/−1)": {"r²SCAN": -0.41, "HSE06": -0.16, "DD-PBE0": -0.51, "HISS": -0.3, "HSE06, relaxed": -0.18}, "(−1/−2)": {"r²SCAN": -0.85, "HSE06": -1.33, "DD-PBE0": -1.78, "HISS": -1.97, "HSE06, relaxed": -1.36}}, "those_levels_over_the_valence_edge_eV": {"(0/−2)": {"r²SCAN": 0.72, "HSE06": 1.74, "DD-PBE0": 2.28, "HISS": 2.26, "HSE06, relaxed": 1.8}, "(0/−1)": {"r²SCAN": 0.94, "HSE06": 2.33, "DD-PBE0": 2.92, "HISS": 3.1, "HSE06, relaxed": 2.39}, "(−1/−2)": {"r²SCAN": 0.5, "HSE06": 1.15, "DD-PBE0": 1.65, "HISS": 1.42, "HSE06, relaxed": 1.21}}, "correlation_energy_U,_the_second_electron's_level_less_the_first's_eV": {"r²SCAN": -0.44, "HSE06": -1.17, "DD-PBE0": -1.27, "HISS": -1.68, "HSE06, relaxed": -1.17}, "stablest_of_these_charges_at_the_conduction_edge,_before_any_hop": {"r²SCAN": "−2", "HSE06": "−2", "DD-PBE0": "−2", "HISS": "−2", "HSE06, relaxed": "−2"}, "those_methods_agree_on_it": true, "notes": ["At charge 0, the film doesn't go back once the defect is undone, but in r²SCAN stays 0.21 eV over where it began."], "note_on_the_runs": "A run of rough relaxations has up to four, with the time of all and the steps of the longest.", "run_times": ["rough r²SCAN relaxations of a search, in our DFT code, 34 runs (168 to 169 atoms): 124 to 2,298 s each on 4 vCPUs (AMD EPYC, Intel Xeon).", "relaxations with a learned potential, and not DFT, 2 runs (169 atoms): 6 to 7 s each on one shared H100.", "r²SCAN relaxation and single point, in our DFT code, 7 runs (168 to 169 atoms): 228 to 948 s each on 8 vCPUs (AMD EPYC, Intel Xeon).", "single points in HSE06, DD-PBE0, HISS, with the search for lower states, in our DFT code, 3 runs (169 atoms): 42 to 133 s each on one H100.", "HSE06 relaxation and single point, in our DFT code, 4 runs (169 atoms): 25 to 62 s each on one H100.", "r²SCAN force constants by finite differences, in our DFT code, 3 runs (168 to 169 atoms): 244 to 1,112 s each on 8 vCPUs (AMD EPYC, Intel Xeon).", "the molecule O₂ in each method, in our DFT code (2 atoms): 256 s on 8 vCPUs (AMD EPYC).", "rough r²SCAN relaxations of a search, in our DFT code (168 atoms): 42 s on 8 vCPUs (Intel Xeon).", "single points in HSE06, DD-PBE0, HISS, with the search for lower states, in our DFT code (168 atoms): 40 s on one H200.", "HSE06 relaxation and single point, in our DFT code (168 atoms): 27 s on one H200.", "single points in r²SCAN, HSE06, DD-PBE0, HISS, with the search for lower states, in our DFT code (168 atoms): 118 s on one H200.", "single points in HSE06, with the search for lower states, in our DFT code (168 atoms): 39 s on one H200."]}